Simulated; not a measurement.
{"formula": "Ca3Mg3Zn", "space_group": "P2_1/m", "property": "electric field gradients and quadrupole couplings", "method": {"name": "r²SCAN", "program": "dft", "known_error": "In our tests on 74 crystals, 83 quadrupole couplings of various elements lay typically 10% from the measured ones, and within 25% four times in five, though small ones can be far off."}, "notes": ["The gradients are for atoms at rest. Vzz is the tensor's principal value of largest size. A coupling is the size of eQVzz/h, for the isotope's tabulated quadrupole moment Q (Stone, IAEA, INDC(NDS)-0833, 2021). A site's number counts its element's sites in the structure's order."], "caution": "Some of these results are doubtful; see the notes after them.", "structure": {"cell": {"a": 8.359, "b": 4.974, "c": 10.396, "beta": 110.96}, "sites": [["Ca", "2e", 0.0335, 0.25, 0.1782], ["Ca", "2e", 0.1742, 0.25, 0.6002], ["Ca", "2e", 0.4664, 0.25, 0.3814], ["Mg", "2e", 0.2433, 0.25, 0.9485], ["Mg", "2e", 0.6065, 0.25, 0.1297], ["Mg", "2e", 0.6499, 0.25, 0.8491], ["Zn", "2e", 0.8019, 0.25, 0.6311]], "relaxed_in": "r²SCAN", "starting_structure": "a calculated one from the Alexandria database"}, "values": {"sites": {"Ca1": {"Vzz_1e21_V_per_m2": 0.92, "asymmetry": 0.86, "isotope": "43Ca", "quadrupole_coupling_size_MHz": 0.904, "highest_NQR_line_MHz": 0.178}, "Ca2": {"Vzz_1e21_V_per_m2": -1.76, "asymmetry": 0.28, "isotope": "43Ca", "quadrupole_coupling_size_MHz": 1.73, "highest_NQR_line_MHz": 0.368}, "Ca3": {"Vzz_1e21_V_per_m2": 0.71, "asymmetry": 0.64, "isotope": "43Ca", "quadrupole_coupling_size_MHz": 0.702, "highest_NQR_line_MHz": 0.144}, "Mg1": {"Vzz_1e21_V_per_m2": 0.81, "asymmetry": 0.78, "isotope": "25Mg", "quadrupole_coupling_size_MHz": 3.88, "highest_NQR_line_MHz": 1.06}, "Mg2": {"Vzz_1e21_V_per_m2": 0.5, "asymmetry": 0.24, "isotope": "25Mg", "quadrupole_coupling_size_MHz": 2.41, "highest_NQR_line_MHz": 0.716}, "Mg3": {"Vzz_1e21_V_per_m2": 0.59, "asymmetry": 0.92, "isotope": "25Mg", "quadrupole_coupling_size_MHz": 2.85, "highest_NQR_line_MHz": 0.765}, "Zn": {"Vzz_1e21_V_per_m2": 3.09, "asymmetry": 0.06, "Vzz_axis": "towards a neighbouring Ca", "isotope": "67Zn", "quadrupole_coupling_size_MHz": 9.13, "highest_NQR_line_MHz": 2.74}}}, "ground_state": {"method": "r²SCAN", "program": "dft", "energy_above_hull_meV_per_atom": 97, "magnetic_order": "none"}, "notes_on_the_results": {"notes": ["At Ca1, Ca2, Ca3, Mg1, Mg2 and Mg3, a coarser mesh of k-points may change the gradient by up to a quarter, or by 0.04 × 10²¹ V/m² where it is small.", "Where the asymmetry is near 1, Vzz's sign and axis say little."]}, "run_times": {"this_property": ["r²SCAN single point with electric field gradients, 2 runs (14 atoms): 15 s (240 k-points) and 22 s (432 k-points) on 16 vCPUs (AMD EPYC)."]}}